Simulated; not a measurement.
{"formula": "C12H19NO4", "space_group": "P2_1", "property": "band gap", "method": {"name": "HSE06, without phonons or spin–orbit coupling, but for the values that name the coupling", "program": "dft", "known_error": "In our tests on crystals of molecules or rare-gas atoms, HSE06's gap was 2 to 4.6 eV narrower than our G₀W₀'s and 3.8 narrower than one measured band gap, though 0.3 above one edge of absorption."}, "values": {"band_gap_eV": 5.43, "gap_type": "direct", "valence_top_at": "Γ", "conduction_bottom_at": "Γ", "least_direct_gap_eV": 5.43, "band_gap_with_spin_orbit_eV": 5.43}, "structure": {"cell": {"a": 9.327, "b": 5.974, "c": 10.759, "beta": 101.36}, "sites": [["C", "2a", -0.0008, 0, 0.2716], ["C", "2a", 0.0679, 0.657, 0.6454], ["C", "2a", 0.1674, 0.0459, 0.9164], ["C", "2a", 0.2717, 0.4529, 0.1914], ["C", "2a", 0.2995, 0.3109, 0.0794], ["C", "2a", 0.3081, 0.093, 0.5731], ["C", "2a", 0.373, 0.8838, 0.5692], ["C", "2a", 0.3839, 0.4361, 0.9944], ["C", "2a", 0.3828, 0.2604, 0.6493], ["C", "2a", 0.4162, 0.5073, 0.2779], ["C", "2a", 0.4798, 0.7178, 0.2769], ["C", "2a", 0.4902, 0.3413, 0.3564], ["H", "2a", 0.0076, 0.8157, 0.6404], ["H", "2a", 0.0602, 0.6915, 0.4631], ["H", "2a", 0.058, 0.0051, 0.8658], ["H", "2a", 0.0905, 0.1768, 0.0668], ["H", "2a", 0.1009, 0.3662, 0.9524], ["H", "2a", 0.1796, 0.6945, 0.6966], ["H", "2a", 0.149, 0.7148, 0.2078], ["H", "2a", 0.2135, 0.9015, 0.972], ["H", "2a", 0.2003, 0.1253, 0.5169], ["H", "2a", 0.2069, 0.3503, 0.2454], ["H", "2a", 0.2338, 0.0957, 0.8484], ["H", "2a", 0.3259, 0.5882, 0.9578], ["H", "2a", 0.3168, 0.7541, 0.5077], ["H", "2a", 0.3337, 0.4249, 0.6498], ["H", "2a", 0.3587, 0.1601, 0.1177], ["H", "2a", 0.4004, 0.3341, 0.9146], ["H", "2a", 0.42, 0.8472, 0.2178], ["H", "2a", 0.4398, 0.1784, 0.361], ["H", "2a", 0.4912, 0.4816, 0.0489], ["O", "2a", 0.0195, 0.5574, 0.8445], ["O", "2a", 0.066, 0.5688, 0.5246], ["O", "2a", 0.068, 0.8292, 0.3173], ["O", "2a", 0.1913, 0.6421, 0.1399], ["N", "2a", 0.1557, 0.2329, 0.0047]], "relaxed_in": "r²SCAN+rVV10", "starting_structure": "a measured one from the Crystallography Open Database"}, "ground_state": {"method": "r²SCAN+rVV10", "program": "dft", "energy_above_hull_meV_per_atom": 135, "band_gap_eV": 4.6, "magnetic_order": "none"}, "notes_on_the_results": {"notes": ["Spin–orbit coupling doesn't change the gap in r²SCAN on this structure, and so is taken not to change HSE06's."]}, "run_times": {"this_property": ["HSE06 single point with band energies (72 atoms, 12 k-points, bands at 6 k-points): 30 s on 16 vCPUs (AMD EPYC).", "r²SCAN single point, 2 runs (72 atoms): 7 s (18 k-points) and 33 s (72 k-points) on 16 vCPUs.", "r²SCAN single point with band energies, 2 runs (72 atoms, 18 k-points): 18 s (bands at 5 k-points) and 28 s (bands at 55 k-points) on 16 vCPUs.", "r²SCAN+SOC single point with band energies (72 atoms, 18 k-points, with a search for the band edges over many further k-points): 3.0 min on 16 vCPUs (Intel Xeon).", "Together these used 78 vCPU-minutes.", "Of these, the runs added for a study of the band edges with spin–orbit coupling (methods run: r²SCAN, r²SCAN+SOC) used 70 vCPU-minutes.", "A calculation may also rest on runs that weren't added for it."]}}